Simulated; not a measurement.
{"formula": "MoC", "space_group": "P6_3/mmc", "property": "the elastic constants, and the bulk, shear and Young's moduli", "method": {"name": "small strains, starting from the crystal as relaxed in r²SCAN+D3", "program": "our DFT code", "run_in": "r²SCAN+D3", "as_run": ["Our DFT code strained the relaxed crystal, in r²SCAN+D3."], "in_general": "The cell is strained slightly along each independent direction, its atoms are relaxed, and the elastic constants are read from the stresses, in the ground state's own method and magnetic order. The moduli are Hill's means for a dense polycrystal at 0 K. They say how a perfect crystal gives at first, and nothing of when it yields or breaks. Our DFT code, VASP or ABINIT gives the forces and stresses, and our own scripts fit the constants to them. Outside our DFT code they also relax the atoms, and they correct VASP's stress for its cutoff."}, "notes": ["Our DFT code strained the relaxed crystal, in r²SCAN+D3."], "values": {"bulk_modulus_in_GPa": 356, "shear_modulus_in_GPa": 143, "Young's_modulus_in_GPa": 378}, "structure": {"cell": {"a": 3.005, "c": 10.587}, "sites": [["Mo", "4f", "1/3", "2/3", 0.6198], ["C", "2a", 0, 0, 0], ["C", "2c", "1/3", "2/3", 0.25]], "relaxed_in": "r²SCAN+D3", "starting_structure": "a calculated one from the Materials Project"}, "notes_on_the_results": {"notes": ["Elastic constants in GPa (atoms relaxed under strains of about 2%, x along a and y in the plane of a and b): C₁₁ = 548, C₁₂ = 165, C₁₃ = 328, C₃₃ = 502, C₄₄ = 160.", "A polycrystal, by Hill's mean: bulk modulus 356 GPa, shear modulus 143 GPa, Young's modulus 378 GPa, Poisson's ratio 0.32."]}, "run_times": {"this_calculation": ["Our DFT code, r²SCAN+D3 relaxation in a fixed cell for the elastic constants, 4 runs (8 atoms, 3,388 k-points): from 12 s (3 steps) to 1.9 min (6 steps) on 16 vCPUs, summing to 3.9 min."]}}